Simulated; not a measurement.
{"formula": "YSc3Se6", "space_group": "P2_1/m", "property": "point defect", "of": {"defect": "Sc vacancy", "site": ["Sc", "2e", 0.1662, 0.25, 0.5957]}, "method": {"name": "r²SCAN supercell at one k-point, searched from several starting structures in PBEsol, corrected for its size, and set against HSE06's band edges", "program": "VASP 6.6.1, with our DFT code for the band edges and the permittivity, and pydefect 0.10.1 for the correction", "known_error": "This sort of defect wasn't checked systematically, but donors' levels deeper than 0.1 eV were 0.4 eV from measured ones on average, and anion vacancies' 0.6 eV, and localised holes were up to 0.8 eV too deep; formation energies were 0.5 eV off for Schottky and Frenkel pairs, nearly all in halides, and a like calculation of neutral oxygen vacancies was 0.8 eV off."}, "notes": ["At a charge of −1 or above, the vacancy's holes can bond the anions around it in many ways. So further starting structures brought those anions together, or moved one towards the empty site. The most promising new structures, if any, were also relaxed in r²SCAN, and count where it finds them clearly lower. A still lower one isn't ruled out.", "Only the nearest neighbours are listed, so longer bonds may be left out."], "caution": "Some of these results are doubtful; see the notes after them.", "values": {"host_band_gap_eV": 1.17, "stable_charges": [1, -2, -3], "further_charges_may_be_stable": true, "transition_levels": [{"charges": "+1/-2", "above_valence_band_eV": 0.21, "below_conduction_band_eV": 0.96}, {"charges": "-2/-3", "above_valence_band_eV": 0.34, "below_conduction_band_eV": 0.83}], "formation_energy_with_fermi_level_at_valence_band_top_eV": {"+1": 1.62, "-1": 2.1, "-2": 2.24, "-3": 2.58}, "formation_energy_with_fermi_level_in_mid_gap_eV": 0.82, "growth_for_these_energies": {"favours_the_defect": "most", "chemical_potentials_from_elements_at_0_K_eV": {"Sc": -4.92}, "in_equilibrium_with": ["the phases into which the crystal would decompose, in its place", "elemental Se", "solid Sc₂Se₃ from the Materials Project"]}, "opposite_growth": {"chemical_potentials_from_elements_at_0_K_eV": {"Sc": -1.88}, "in_equilibrium_with": ["the phases into which the crystal would decompose, in its place", "solid Sc₂Se₃ from the Materials Project", "solid Sc₃Se₄ (structure by analogy)"], "adds_to_formation_energy_eV": 3.04}, "unpaired_electrons": {"+1": 0, "-2": 1, "-3": 0}}, "structure": {"cell": {"a": 11.561, "b": 3.909, "c": 11.381, "beta": 112.37}, "sites": [["Y", "2e", 0.0491, 0.25, 0.2056], ["Sc", "2e", 0.1662, 0.25, 0.5957], ["Sc", "2e", 0.437, 0.25, 0.338], ["Sc", "2e", 0.7058, 0.25, 0.9802], ["Se", "2e", 0.1064, 0.25, 0.9684], ["Se", "2e", 0.3923, 0.25, 0.5616], ["Se", "2e", 0.4534, 0.25, 0.113], ["Se", "2e", 0.7418, 0.25, 0.757], ["Se", "2e", 0.7911, 0.25, 0.2385], ["Se", "2e", 0.9264, 0.25, 0.5878]], "relaxed_in": "r²SCAN", "starting_structure": "a calculated one from the Alexandria database"}, "ground_state": {"method": "r²SCAN", "program": "our DFT code", "energy_above_hull_meV_per_atom": 38, "magnetic_order": "none"}, "notes_on_the_results": {"notes": ["Charges from +1 to −3 were calculated, in a supercell of 60 atoms whose images lie 11.4 Å apart. There, at one mean-value k-point, away from Γ, VASP relaxed 34 defect structures with PBEsol, and then, with r²SCAN, the best at each charge that the defect held. A relaxation stops, often at its first step in the second functional, once it is predicted to gain under 4 meV more in the first or 8 meV in the second, and that gain is counted. One that runs out of steps may have up to 50 meV left. The size correction (after Kumagai and Oba) uses a static permittivity of 18 to 22 by axis. Of three sites it is on the one that is lowest at a charge of −3, by 0.45 and 0.98 eV in PBEsol. Its other charges were started only there, and on another site its levels may differ.", "Aligned by the mean electrostatic potential, HSE06's valence-band top lies 0.21 eV below r²SCAN's, and its conduction-band bottom 0.18 eV above r²SCAN's, whose gap is 0.78 eV with the supercell's settings. Unless it is said below, a deep level stays put while those edges move, so its depth changes by that edge's shift.", "The level (+1/−2) is where those two charges cross, but the charge 0 may be stable between them, since its hole might trap itself in so polar a crystal, and no distortion that would trap it was calculated. The charge of +1 may not be stable at all, since the state at a charge of 0 may lie lower. At the level (−2/−3) the hole is localised on a pair of Se that were 3.59 Å apart, though it is at the point of spreading. Its energy is taken from the orbital that it empties, in the distorted cell with that orbital filled, since r²SCAN would spread it out, and moves with the valence-band top from r²SCAN to HSE06. In our tests holes that spread this far over their neighbours came out 0.2 to 0.3 eV too deep in a cell of the usual size. So this acceptor may really be shallow.", "At a charge of −3, its 6 nearest Se (at first 2.63 to 2.78 Å away) move about 0.05 Å outwards. At a charge of +1, one Se atom nearby moves 2.2 Å, into the empty site, and then has 2 Se at 2.43 Å. At a charge of −2 the defect has the localised hole. It is shared by two Se, which close from 3.59 to 3.30 Å and hold 30% and 18% of its orbital.", "At a charge of −1 it or the atoms near it can rearrange, but the best such structure that was found misses being stable by 0.07 eV where it comes nearest: its 6 nearest Se (at first 2.63 to 2.78 Å away) move by up to 0.1 Å outwards and 0.4 Å inwards, and two Se have formed a bond of 2.44 Å.", "These energies put the crystal 38 meV per atom above its competing phases of other formulas, so it is taken as level with them, which narrows the chemical potentials' range or fixes them.", "The following capture's numbers are only for information, and aren't settled, since the carrier is loosely trapped, and in GaN such a one's emission came out 0.8 eV too low. At a charge of −2 the defect can capture an electron from the conduction-band bottom, which frees 0.83 eV. The atoms then move, by 3.1 amu^½ Å in mass-weighted distance, and give 0.38 eV to phonons, so the emission peaks at 0.45 eV. Of that relaxation, 0.14 eV is the correction for the cell's size, mostly for the ions' polarisation beyond it. The motion and its forces are only those within the cell. By the forces that set off that motion, the phonons' mean energy is 23 meV, and so the Huang–Rhys factor is 17. That makes the band 0.22 eV wide at half its height in the cold, and 0.34 eV at 300 K. The two states' parabolas cross 0.13 eV up, which is the classical barrier to capture without light. Any error in HSE06's gap passes into these energies.", "These further numbers aren't settled. By r²SCAN's own states, at +1, −1 and −3, without the trapped one, (+1/−3) lies 0.24 eV above the valence-band top. With a calculated band mass of 0.72 free-electron masses, a hydrogen-like model would bind the hole at a charge of 0 by roughly 0.025 eV.", "With the Fermi level less than 0.31 eV below the conduction-band bottom its energy is below zero, so it would form until it had pushed the Fermi level back.", "The remaining notes are on the crystal's structure and ground state.", "At its size, the gap in r²SCAN is typically 20 to 40% too narrow, by our tests, and can be under half the real one."]}, "run_times": {"this_property": ["Our DFT code, r²SCAN single point (20 atoms, 24 k-points): 44 s on 4 vCPUs (Intel Xeon).", "Our DFT code, HSE06 single point (20 atoms, 48 k-points): 3.9 min on 32 vCPUs (Intel Xeon).", "Our DFT code, r²SCAN single point with band energies (20 atoms, 48 k-points, bands at 4 k-points): 11 s on 16 vCPUs (AMD EPYC).", "Our DFT code, r²SCAN DFPT Γ-point phonons, permittivity and Born charges with their ground state (20 atoms, 90 k-points, further k-points of its own for the field's response): 5.5 min on 16 vCPUs (AMD EPYC).", "pydefect, finite-size charge corrections, 37 runs: 2 to 3 s each on 4 vCPUs, summing to 76 s.", "Its runs, timed or not, include those on the perfect crystal, and any on an element, but not those behind its hull of competing phases."]}}